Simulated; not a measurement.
{"formula": "CrNiRhPt", "space_group": "Pmmm", "property": "magnetic moments under pressure", "method": {"name": "r²SCAN, from cells of slightly less and more volume with the shape and atoms relaxed, at 0 K", "program": "dft", "known_error": "In our tests of r²SCAN on three strongly magnetic metals, the net moment's fall with pressure was within 12% of the measured one in two of them, but three times too small in YFe₂, and in 29 crystals whose d ln m/d ln V was 1 or more, another meta-GGA found no magnetic order in half, and typically differed by a factor of two in the rest."}, "notes": ["The values leave out spin–orbit coupling.", "The remaining notes are on the crystal's structure and ground state.", "r²SCAN puts the magnetic metals Cr, Fe and Co too low in energy beside many of their compounds, so one that has been made can seem unstable, most of all where that element is among its competing phases.", "r²SCAN can give a metal moments that are too large, or that the real one lacks, and can choose the wrong order."], "values": {"log_moment_slope_with_log_volume": 1.36, "hydrostatic_bulk_modulus_GPa": 212}, "structure": {"cell": {"a": 3.627, "b": 3.794, "c": 3.855}, "sites": [["Cr", "1a", 0, 0, 0], ["Ni", "1g", 0, 0.5, 0.5], ["Rh", "1f", 0.5, 0.5, 0], ["Pt", "1d", 0.5, 0, 0.5]], "relaxed_in": "r²SCAN", "starting_structure": "a calculated one from the Alexandria database"}, "ground_state": {"method": "r²SCAN", "program": "dft", "energy_above_hull_meV_per_atom": 41, "magnetic_order": "ferrimagnetic"}, "notes_on_the_results": {"notes": ["With 2% less and more volume (steps of 0.02 in ln V), and the shape and atoms relaxed, in the same magnetic order, the pressure changes by +4.46 and −4.00 GPa, which is a bulk modulus of 212 GPa. Each 1% of volume changes a by 0.34%, b by 0.36% and c by 0.31%.", "The integral of the spin density's size, which is 1.18 μB per atom, changes by −2.73% when squeezed and by +2.70% when stretched, so d ln m/d ln V is 1.36. The net moment changes by −0.019 and +0.022 μB per formula unit."]}, "run_times": {"this_property": ["r²SCAN relaxation in a fixed cell, 6 runs (4 atoms, 3,744 k-points, spin-polarised, 1 step): 12 to 21 s each on 16 vCPUs, summing to 1.8 min."]}}